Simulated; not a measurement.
{"property": "capture of carriers at a defect's level", "host": "zinc-blende ZnTe", "formula": "ZnTe", "space_group": "F-43m", "defect": "a vacancy of Te", "symbol": "v_Te", "level": "(+2/+1)", "series": ["Capture at the levels of v_Te in zinc-blende ZnTe", "Capture at the (+2/+1) level of v_Te in zinc-blende ZnTe, alone and with a neighbouring defect", "Capture at the (+2/+1) level of defects on a site of Te in zinc-blende ZnTe", "Capture at the (+2/+1) level of a vacancy on an anion's site, in several hosts"], "method": "Every value is calculated by DFT, and not measured, in our plane-wave PAW DFT code. Each is under its method's name: the screened hybrid HSE06; DD-r²SCAN, which is r²SCAN with a share of 1/ε∞ = 0.127 of unscreened exact exchange; the middle-range hybrid HISS; or plain r²SCAN, whose gap is too narrow. The cell has 216 sites, on r²SCAN's lattice, with one mean-value k-point and smooth cutoffs centred on 330 eV (HSE06 and HISS) and 540 eV (DD-r²SCAN and r²SCAN). The defect's runs and the band edges take large frozen cores for Te. Each charge's start came from a search of many sites, shapes and spins in r²SCAN and HSE06, on an earlier build. HSE06 relaxed those starts. To find two states that a downhill path joins, one charge's structure is then given the other charge and relaxed. Each method relaxed both states at those spins, and followed each along the line through the minima, with closed shells kept unpolarised. Lower electronic states were searched for at both minima's structures, and not at the other points. The points take a looser SCF tolerance than the default, which moved a test's energy by under 0.2 meV. Where the carrier leaves its orbital on the defect, the difference of the two curves is extended as a straight line. Levels have Kumagai and Oba's correction (Phys. Rev. B 89, 195205), and count from that method's own band edges. The ions beyond the cell are added, as a second vibration that a point charge displaces, to the relaxation energies, Huang–Rhys factors, light, barriers and cross-sections. Cross-sections follow Alkauskas, Yan and Van de Walle (Phys. Rev. B 90, 075202), on each method's anharmonic curves. All take HSE06's electron–phonon coupling with the bands within 26 meV of the edge, uncorrected for the cell's charge, and a point charge's Sommerfeld factor at HSE06's harmonic mean mass. That analysis is by our own code. There is no spin–orbit coupling, dispersion term, vibrational entropy or narrowing of the gap by vibrations.", "lab_check": {"result": "This kind missed most of the marks that were set before it was compared with measurements. Only its levels passed. The figures are HSE06's, mostly for Si, Ge and GaN, and no gate oxide or silicon nitride was checked.", "levels": "Passed in HSE06 and DD-r²SCAN, and missed in the other two. 55 of 57 were found, and missed by 0.13 eV on average (10% of the gap), and by up to 0.67. DD-r²SCAN's missed by 0.13, HISS's by 0.18 and r²SCAN's by 0.28. Differences within a host missed by 0.14 eV, which is 90% of their mean size, though those over 0.2 eV had the right sign in 93% of pairs. The only three in oxides (Ga₂O₃ and ZnO) were all about 0.4 eV too shallow (34 to 71% of their depth). HSE06's gaps of GaN and AlN are 8% too narrow, and the other hybrids' 5 to 16% too wide. Oxides' gaps may be further off.", "relaxation_energies": "Missed. 20 were too large by 0.17 eV on average (53% of the measured mean), as an offset and not a factor, and the other hybrids' were larger still. In GaN about 0.07 eV of that comes from how the measured ones are defined. Changes within a host were good to 28%, and those over 0.1 eV had the right sign in 96% of pairs. Ten phonon energies were 37% too low, largely as they leave out the ions beyond the cell.", "light": "Missed. All 16 energies were too low, by 0.45 eV on average (17%; DD-r²SCAN's missed by 12% and HISS's by 11%) and by up to 1.3 in ZnO, though changes over 0.2 eV within a host all had the right sign. Ten widths in GaN were within 11% on average, but their order was unreliable.", "cross_sections": "Missed badly. 30 of 44 got a value. The 16 that release under three times their relaxation energy were off by a median factor of 10, and by up to 10⁵. The other 14 were off by a median factor of about 6,000, and by up to 10¹⁰ or more, nearly all too low, as were all 7 at attractive centres.", "barriers": "Missed. The cross-sections' own had a value for only 11, which missed by 0.02 eV on average, or as much as their size. Of the 16 classical barriers on the curves, 8 were under 0.1 eV, and the rest were 0.12 to 2.3 eV. So a high barrier or a small cross-section here doesn't show that the real capture is slow."}, "known_error": "A random sample, of 69 levels of 25 defects, was repeated in HSE06 in a cell about twice as large, at one k-point. In gaps over 2 eV the levels moved by 0.3% of the gap on average, the relaxation energies by 1.5% of their mean and the barriers by 5% of theirs. In narrower gaps those were 1.3%, 7% and 27%, the last mostly in a few cases. Cross-sections typically moved under twofold, but at worst by over 10⁵ (in Ge). By the later, fuller set of those repeats, about one in nine distances between the minima, and one in seven Huang–Rhys factors, moved by 10% or more. Searching 26 crossings in all coordinates changed their barriers by about 20% of their mean, and lowered 5 by over 0.1 eV. In a small cell, VASP's HSE06 repeated 172 sums of the two relaxation energies to 0.3% of their mean in the wider gaps, and to 0.5% in the narrower. In one more it ended in another electronic state, and was 55% higher. A barrier that rests on an extended curve is rough. Searching 61 defects again, with three times the random moves, found a lower state at 7 of their 183 stable charges (4%).", "definitions": "Q is the mass-weighted distance along the straight line from the higher charge's minimum (x = 0) to the lower's (x = 1). A charge's relaxation energy is its energy at the other's structure above its own minimum. Its phonon energy is from the cell's curvature along Q about that minimum, and its Huang–Rhys factor counts the phonons in its relaxation. A barrier on the curves is the least classical energy at which the two states meet, with the carrier at its band's edge. Tunnelling or a crossing off the line can make a real activation energy far lower, and a repulsive centre's field adds to it. Marcus's is (released − λ)²/4λ, for the mean relaxation energy λ, where the two are within twofold. A capture is inverted if it releases more than the final charge's relaxation energy. Light's energies are vertical ones, between the level and that band's edge. They're given where they lie in the gap and both charges keep the carrier on the defect, and don't show that it glows. A width is at half height, for a Gaussian. It takes one vibration along the line for all those in the cell, and so is narrower than they would give wherever soft and stiff ones both take part. A cross-section is for direct capture by many phonons alone, into one final structure, and is the coefficient over √(3kT/m), with the density-of-states mass. It leaves out capture through excited or hydrogen-like states, other vibrations, Auger capture and light, so a real one can be far larger. The carrier is taken to be in its band, though many oxides trap holes by themselves. A host's atom between the sites, with an empty site beside it, has sometimes just swung aside by about 1 Å, with its bonds whole. A small v is a vacancy.", "notes_with_values_in_HSE06_unless_they_name_another_method": ["Some of these results are doubtful; see the notes after them."], "band_gap_eV": {"HSE06": 2.24, "DD-r²SCAN": 2.49, "HISS": 2.63, "r²SCAN": 1.8}, "level_above_valence_band_eV": {"HSE06": 1.56, "DD-r²SCAN": 1.62, "HISS": 1.79, "r²SCAN": 1.24}, "distance_between_the_minima_u½Å": {"HSE06": 9.2, "DD-r²SCAN": 8.92, "HISS": 8.65, "r²SCAN": 8.93}, "longest_move_of_an_atom_Å": {"HSE06": 0.98, "DD-r²SCAN": 0.98, "HISS": 0.94, "r²SCAN": 0.98}, "part_of_each_relaxation_energy_from_ions_beyond_the_cell_eV": 0.04, "states": [{"charge": 2, "net_spin_μB": 0, "structure_in_HSE06": "A 4-fold site of Te is empty.", "relaxation_energy_eV": {"HSE06": 0.97, "DD-r²SCAN": 0.98, "HISS": 0.99, "r²SCAN": 0.91}, "phonon_energy_meV": {"HSE06": 9, "DD-r²SCAN": 10, "HISS": 10, "r²SCAN": 10}, "Huang_Rhys_factor": {"HSE06": 100.0, "DD-r²SCAN": 99.0, "HISS": 96.0, "r²SCAN": 93.0}}, {"charge": 1, "net_spin_μB": 1, "structure_in_HSE06": "A 4-fold site of Te is empty.", "relaxation_energy_eV": {"HSE06": 0.6, "DD-r²SCAN": 0.61, "HISS": 0.56, "r²SCAN": 0.55}, "phonon_energy_meV": {"HSE06": 10, "DD-r²SCAN": 10, "HISS": 10, "r²SCAN": 10}, "Huang_Rhys_factor": {"HSE06": 60.0, "DD-r²SCAN": 59.0, "HISS": 53.0, "r²SCAN": 55.0}}], "electron_capture": {"reaction": "v_Te(+2) + e⁻ → v_Te(+1)", "centre": "attractive", "energy_released_eV": {"HSE06": 0.69, "DD-r²SCAN": 0.87, "HISS": 0.84, "r²SCAN": 0.56}, "barrier_rests_on_an_extended_curve_in": "HSE06 and DD-r²SCAN", "barrier_on_the_curves_eV": {"HSE06": 0.01, "HISS": "not found, as the level stops moving", "r²SCAN": 0.0}, "Marcus's_barrier_eV": {"HSE06": 0.0, "DD-r²SCAN": 0.0, "HISS": 0.0, "r²SCAN": 0.01}, "emitted_light_eV": {"HSE06": 0.09, "DD-r²SCAN": 0.26, "HISS": 0.28}, "its_width_at_0_K_eV": {"DD-r²SCAN": 0.1, "HISS": 0.1}, "absorbed_light_that_frees_the_carrier_eV": {"HSE06": 1.66, "DD-r²SCAN": 1.85, "HISS": 1.83, "r²SCAN": 1.47}, "doubts_on_the_cross_section": "A value over 3.7e-13 cm² passes what s-wave scattering allows at 300 K, so it only shows that the capture is very fast.", "direct_multiphonon_cross_section_at_300_K_cm²": {"HSE06": 3e-12, "DD-r²SCAN": 1.1e-13, "r²SCAN": 4.4e-12}, "its_range_among_the_hybrids_in_decades": 1.4, "in_HSE06": {"coupling_eV_per_u½Å": 0.025, "coupling_taken_at": "v_Te(+1)", "Sommerfeld_factor_at_300_K": 11.0, "coefficient_at_300_K_cm³_per_s": 0.0001, "cross_section_cm²": {"150 K": 5.3e-12, "450 K": 1.9e-12}, "its_activation_energy_near_300_K_eV": -0.03}}, "hole_capture": {"reaction": "v_Te(+1) + h⁺ → v_Te(+2)", "centre": "repulsive", "energy_released_eV": {"HSE06": 1.56, "DD-r²SCAN": 1.62, "HISS": 1.79, "r²SCAN": 1.24}, "barrier_rests_on_an_extended_curve_in": "DD-r²SCAN and HISS", "barrier_on_the_curves_eV": {"r²SCAN": 0.03}, "Marcus's_barrier_eV": {"HSE06": 0.19, "DD-r²SCAN": 0.21, "HISS": 0.33, "r²SCAN": 0.09}, "emitted_light_eV": {"HSE06": 0.59, "DD-r²SCAN": 0.64, "HISS": 0.8, "r²SCAN": 0.33}, "its_width_at_0_K_eV": {"HSE06": 0.24, "DD-r²SCAN": 0.24, "HISS": 0.25, "r²SCAN": 0.22}, "absorbed_light_that_frees_the_carrier_eV": {"HSE06": 2.16, "DD-r²SCAN": 2.23, "HISS": 2.35, "r²SCAN": 1.79}, "direct_multiphonon_cross_section_at_300_K_cm²": {"HSE06": 5.9e-18, "DD-r²SCAN": 2.8e-18, "HISS": 4.9e-19, "r²SCAN": 5.6e-17}, "its_range_among_the_hybrids_in_decades": 1.1, "in_HSE06": {"coupling_eV_per_u½Å": 0.0026, "coupling_taken_at": "v_Te(+2)", "Sommerfeld_factor_at_300_K": 0.032, "coefficient_at_300_K_cm³_per_s": 8.1e-11, "cross_section_cm²": {"150 K": 1.2e-19, "450 K": 2.4e-17}, "its_activation_energy_near_300_K_eV": 0.11}}, "agreement_between_methods": {"the_level_lies": {"in the gap's upper half": "HSE06, DD-r²SCAN, HISS and r²SCAN"}, "the_lower_barrier_on_the_curves_is": {"the electron's": "HSE06", "neither, within 0.05 eV or both too high": "DD-r²SCAN and r²SCAN"}, "the_electron's_capture_is": {"inverted": "HSE06, DD-r²SCAN, HISS and r²SCAN"}, "the_hole's_capture_is": {"inverted": "HSE06, DD-r²SCAN, HISS and r²SCAN"}, "range_of_λ_among_the_hybrids_as_percent_of_its_mean": 3}, "atoms_in_HSE06": {"orbital_that_takes_the_carrier": "By Löwdin's projections at x = 0.44 and one k-point, which can make like atoms differ, it has 38% on Zn3 (mostly p), 11% on Zn2 (mostly p), 11% on Zn1 (mostly p) and 9% on Zn4 (mostly p), and 5% on the half of the atoms that is furthest from the defect.", "bonds_and_near_distances_that_change_most_Å_from_+2_to_+1": ["Zn2–Zn3 5.366 → 4.400", "Zn1–Zn3 5.365 → 4.405", "Zn3–Zn4 5.367 → 4.426", "Te2–Zn3 2.567 → 2.712", "Te1–Zn3 2.567 → 2.711", "Te3–Zn3 2.567 → 2.710", "Te2–Zn6 2.663 → 2.628", "Te3–Zn7 2.662 → 2.628", "Zn5–Te1 2.663 → 2.628"], "shortest_distances_between_a_vacancy's_neighbours_Å": ["Zn–Zn 5.37 → 4.40 (4.32 in the perfect crystal)", "Zn–Zn 5.36 → 4.40 (4.32 in the perfect crystal)", "Zn–Zn 5.37 → 4.43 (4.32 in the perfect crystal)", "Zn–Zn 5.37 → 5.06 (4.32 in the perfect crystal)", "Zn–Zn 5.37 → 5.08 (4.32 in the perfect crystal)", "Zn–Zn 5.37 → 5.08 (4.32 in the perfect crystal)"], "columns": "atom | place at x = 0, in Å from the defect's middle | move to x = 1, in Å | moments at x = 0 and 1, in μB | Bader charges likewise", "nearest_atoms": ["Zn1 | 1.90 1.90 -1.90 | -0.13 -0.08 0.13 | 0.00 0.05 | 0.63 0.61", "Zn2 | -1.90 -1.90 -1.90 | 0.08 0.13 0.13 | 0.00 0.05 | 0.63 0.61", "Zn3 | -1.90 1.90 1.90 | 0.56 -0.57 -0.57 | 0.00 0.44 | 0.63 0.33", "Zn4 | 1.90 -1.90 1.90 | -0.12 0.12 -0.07 | 0.00 0.05 | 0.63 0.62", "Te1 | -3.09 -0.04 3.09 | 0.08 0.06 -0.08 | 0.00 0.06 | -0.63 -0.63", "Te2 | 0.04 3.09 3.09 | -0.06 -0.08 -0.08 | 0.00 0.06 | -0.63 -0.63", "Te3 | -3.09 3.09 -0.04 | 0.08 -0.08 0.06 | 0.00 0.06 | -0.63 -0.63", "Zn5 | -4.65 -1.52 1.52 | 0.04 0.03 0.05 | 0.00 0.00 | 0.65 0.64", "Zn6 | 1.52 4.65 1.52 | -0.03 -0.04 0.05 | 0.00 0.00 | 0.65 0.64", "Zn7 | -1.52 4.65 -1.52 | -0.05 -0.04 0.03 | 0.00 0.00 | 0.65 0.64"]}, "curves_in_HSE06": {"columns": "x | Q in u½Å | the cell's energy in eV above its own minimum, of v_Te(+2) | of v_Te(+1). Brackets mark a point that the curve leaves out, as one charge's electrons are changing their state there or before it, and a dash one that wasn't obtained.", "points": ["-1.22 | -11.24 | 1.386 | –", "-0.92 | -8.43 | 0.790 | –", "-0.61 | -5.62 | 0.350 | –", "-0.31 | -2.81 | 0.087 | (0.722)", "0.00 | 0.00 | 0.000 | 0.562", "0.11 | 1.02 | 0.011 | 0.484", "0.22 | 2.04 | 0.044 | 0.402", "0.33 | 3.07 | 0.099 | 0.319", "0.44 | 4.09 | 0.178 | 0.237", "0.56 | 5.11 | 0.281 | 0.160", "0.67 | 6.14 | 0.408 | 0.094", "0.78 | 7.16 | 0.559 | 0.043", "0.89 | 8.18 | 0.736 | 0.011", "1.00 | 9.20 | 0.936 | 0.000", "1.31 | 12.01 | 1.589 | 0.094", "1.61 | 14.82 | (2.297) | 0.367", "1.92 | 17.63 | (2.824) | 0.770", "2.22 | 20.44 | – | (1.070)"]}, "host_crystal": {"primitive_cell_Å": ["3.0570 -3.0570 0.0000", "-3.0570 0.0000 -3.0570", "3.0570 3.0570 0.0000"], "supercell_matrix": [[-3, -6, -3], [-3, 0, 3], [-3, 0, -3]], "nearest_image_Å": 18.3, "means_over_directions_in_r²SCAN": {"optical_permittivity": 7.84, "static_permittivity": 10.5, "mean_longitudinal_optical_phonon_meV": 25}, "masses_of_one_band_and_valley_in_HSE06": {"electron": {"density_of_states": 0.12, "harmonic_mean": 0.12}, "hole": {"density_of_states": 0.73, "harmonic_mean": 0.23}}}, "notes_on_the_results": {"notes_with_values_in_HSE06_unless_they_name_another_method": ["v_Te(+1) is never the lowest charge (a negative U), by at least 0.50 eV: +2 and 0 are equal at 1.06 eV from the valence band's edge.", "In HSE06, DD-r²SCAN, HISS and r²SCAN an atom moves by over 0.6 Å, so one straight vibration describes the change only roughly.", "In HISS the level stops moving along the line before it reaches the conduction band. An excited state, which an extended curve may follow, or other motions could still take it there, so this doesn't show that electrons are captured slowly."]}, "run_times": ["HSE06 relaxation and search for lower electronic states in our DFT code, 3 runs (215 atoms): 30 to 60 s each on one H100.", "HSE06 in our DFT code: both charges' relaxations, the points of both curves, and the searches for lower electronic states (215 atoms): 385 s on one H100.", "HSE06 relaxation of the perfect supercell, and band edges in the primitive cell, in our DFT code (216 atoms): 14 s on one H100.", "HSE06 electron–phonon couplings with the band edges in our DFT code (215 atoms): 301 s on one H100.", "DD-r²SCAN in our DFT code: both charges' relaxations, the points of both curves, and the searches for lower electronic states (215 atoms): 913 s on one H100.", "DD-r²SCAN relaxation of the perfect supercell, and band edges in the primitive cell, in our DFT code (216 atoms): 34 s on one H100.", "HISS in our DFT code: both charges' relaxations, the points of both curves, and the searches for lower electronic states (215 atoms): 429 s on one H100.", "HISS relaxation of the perfect supercell, and band edges in the primitive cell, in our DFT code (216 atoms): 26 s on one H100.", "r²SCAN in our DFT code: both charges' relaxations, the points of both curves, and the searches for lower electronic states (215 atoms): 3,291 s on 32 vCPUs (AMD EPYC).", "r²SCAN relaxation of the perfect supercell, and band edges in the primitive cell, in our DFT code (216 atoms): 102 s on 32 vCPUs (AMD EPYC 9755)."]}